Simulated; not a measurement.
{"formula": "Ba2CaNpO6", "space_group": "P2_1/c", "property": "magnetic ground state among collinear orders", "method": {"name": "r²SCAN+U (U = 1 eV on Np)", "program": "dft", "known_error": "Our tests don't give its error for the magnetic order of a compound of Np or Pu, and it can choose the wrong order, or give one to a crystal that really has none."}, "notes": ["The moments are spins alone, and a site's is that within a sphere whose radius is about 0.4 of its atom's shortest bond.", "A label such as O1 counts that element's sites, in the structure's order.", "The values with spin–orbit coupling rest on a further run, with no atom moved and the spins started along c. All the others leave it out. A small change in an actinide's spin doesn't show that the coupling matters little.", "The moments on neptunium are the spins alone, without the orbital moment, which opposes the spin and is usually as large or larger. The real moments on neptunium, and their order, may be quite different, or they may vanish.", "With spin–orbit coupling a gap in r²SCAN+U is usually too narrow, so it needn't be nearer the real one than the gap without."], "caution": "Some of these results are doubtful; see the notes after them.", "structure": {"cell": {"a": 6.148, "b": 6.103, "c": 10.576, "beta": 125.36}, "sites": [["Ba", "4e", 0.2547, 0.0152, 0.75], ["Ca", "2a", 0, 0, 0], ["Np", "2d", 0.5, 0, 0.5], ["O", "4e", 0.1979, 0.0098, 0.2653], ["O", "4e", 0.2812, 0.7168, 0.035], ["O", "4e", 0.3227, 0.2431, 0.0371]], "relaxed_in": "r²SCAN+U (U = 1 eV on Np)", "starting_structure": "a calculated one from the Alexandria database"}, "values": {"magnetic_order": "antiferromagnetic", "kind_of_order_is_decided_in_this_method": false, "net_moment_μB_per_formula_unit": 0.0, "site_moments_μB": {"Np": [1.05, -1.05], "O1": [0.05, -0.05], "O2": [0.05, -0.05], "O3": [0.05, -0.05]}, "with_spin_orbit": {"sizes_of_spin_moments_μB": {"Np": 0.98}}, "without_it_on_the_same_k_points": {"sizes_of_spin_moments_μB": {"Np": 1.05}}, "list_of_orders": [{"order": "the ground state's order (spins opposed in 2/5 of the Np–Np pairs at 6.11 Å and all at 6.15 Å)", "energy_meV_per_magnetic_atom": -0.4}, {"order": "spins opposed in 3/5 of the Np–Np pairs at 6.11 Å and none at 6.15 Å", "energy_meV_per_magnetic_atom": -0.3}, {"order": "spins opposed in 2/5 of the Np–Np pairs at 6.11 Å and none at 6.15 Å", "energy_meV_per_magnetic_atom": -0.1}, {"order": "spins opposed in 3/5 of the Np–Np pairs at 6.11 Å and all at 6.15 Å", "energy_meV_per_magnetic_atom": -0.1}, {"order": "parallel spins", "energy_meV_per_magnetic_atom": 0}]}, "ground_state": {"method": "r²SCAN+U", "program": "dft", "energy_above_hull_meV_per_atom": 0}, "notes_on_the_results": {"notes": ["By their coarse meshes of k-points, the list's energies can be several meV off.", "The lowest orders that were compared lie within 1 meV per magnetic atom of each other, so in this method the crystal would order only below about 10 K, if at all, unless other pairs of spins couple more strongly.", "The magnetic order is undecided, since the lowest states are too close to rank with confidence. One of them has a net moment of 1.0 μB per formula unit, and the values are for another. Spins are opposed in 2/5 of the Np–Np pairs at 6.11 Å and in all at 6.15 Å. The spins form alternating (1 0 −2) layers, 5.0 Å apart. With its spins parallel, the net moment is 1.00 μB per formula unit, which counts the spin outside the spheres too.", "This is the lowest state found from nine collinear starts. The list's distances and energies, per Np, are from rougher runs with fewer k-points, on the structure relaxed from parallel spins. With the full k-points, and relaxed only where that promised a gain, this state lies 0.4 meV per Np below parallel spins. Relaxing this order promised next to no gain, so its structure is the one to which the parallel start relaxed. The list leaves out further states, from +0.1 up.", "The electrons with a U may settle in several states, and this is the lowest that a search found in this cell.", "The ground state's band edges weren't searched for again with spin–orbit coupling, so its gap with that may be too wide."]}}